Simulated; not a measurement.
{"material": "amorphous SiO₂/largely crystalline HfO₂ with an oxide layer of 75% Tl and 25% La", "family": "dipole layers between amorphous silica and largely crystalline hafnia", "design": {"dopant": "Tl", "codopant": "La", "share": 25}, "added_cations_1e14_per_cm2": {"La": 1.81, "Tl": 5.44}, "method": "Learned potentials made this structure. NEP89 quenched the two films, and PET-MAD relaxed them, and then, with every mass set to 25 u, melted the middle of the stack at 5000 K, held it at 3200 K for 4.5 ps, cooled it to 1400 K in 9 ps and then to 100 K, and relaxed it. r²SCAN at 500 eV (PAW, Γ point, dipole correction) then relaxed it for up to 12 steps, towards 0.12 eV/Å. Atoms tagged 0 stayed where the potentials put them, and those tagged 2 moved as one body. The undoped stacks' and crystalline oxides' values were calculated beforehand in the DFT code, with the same PAW files. A threshold shift is the vacuum step of a blank, which is the same stack with a layer of HfO₂, less this stack's.", "check_against_measurements": "This method missed its check: for six elements, differences between mean shifts were 0.32 V off, where 0.25 was allowed and predicting no change gives 0.44. That supports a large change's direction, and not its size. The other quantities are unchecked. No measured shift was compared for Tl.", "limits": "There is no silicon channel, gate metal or fixed charge, and the layer was put at the interface by hand. The potentials have no explicit long-range electrostatics. PET-MAD's energies favour large dipoles more than r²SCAN's do, so it probably exaggerates differences between layers. The slab's free faces can set its gap. The melt's height is fixed by an assumed volume for each oxide, which the added thickness mostly repeats.", "note": "This is one small glass. Its step scatters from glass to glass by 0.6 to 1.2 V, depending on the layer, so only the mean of many is a prediction. A state's shares are as the DFT code divides it among the atoms, and another division would give other shares.", "zero_of_the_shifts": "The blank only adds HfO₂ to HfO₂, which should shift nothing, yet its vacuum step lies 0.26 ± 0.05 V from that of the stack with no layer, for an unknown cause. So the zero of these shifts is unsure by about that much, and those from the blank were mostly more negative than the measured ones.", "threshold_shift_of_all_cells_V": {"mean": -1.09, "standard_error": 0.087, "cells": 125, "mean_from_the_stack_with_no_layer": -0.82}, "r2SCAN": {"vacuum_step_hafnia_less_silica_eV": -1.059, "slab_gap_eV": 3.45, "highest_filled_state_shares": {"Si": 0.04, "O": 0.8, "Hf": 0.0, "Tl": 0.16, "La": 0.0}, "lowest_empty_state_shares": {"Si": 0.01, "O": 0.31, "Hf": 0.05, "Tl": 0.58, "La": 0.04}, "threshold_shift_V": 0.662, "largest_force_left_eV_per_angstrom": 0.078, "dopants": {"La": {"effective_coordination_number": 5.79, "oxygen_bond_angstrom": 2.45, "share_of_its_oxygens_on_Si": 0.54, "share_of_its_oxygens_on_Hf": 0.69}, "Tl": {"effective_coordination_number": 3.21, "oxygen_bond_angstrom": 2.589, "share_of_its_oxygens_on_Si": 0.78, "share_of_its_oxygens_on_Hf": 0.39}}, "Si_O_Si_bridges": 43, "oxygens_on_one_Si": 11, "O_O_bonds": 0}, "structure_from_the_learned_potentials": {"cell_angstrom": [10.5, 10.5, 30.0], "elements": "Si O O Si Si Si Si O O Si Si O Si O O O O O O Si O O Si O O O O Si O Si O Si O O O O O O Si O O O Si O Si O Si Si O Si O Si Si O O Si O O O O O O O Si O Si O O O O O O O O O O Hf O O O O O O Hf Hf O Hf Hf Hf Hf O Hf O O Hf Hf Hf O O O O O O Hf Hf O O O O O O O Hf O O Hf O O O O O Hf O Hf O O O O O O O Hf O Hf O Hf Hf O O O Hf O Hf Hf Tl O O La O Tl Tl Tl O O La Tl Tl O", "tags": "11100111110010101000110110011010100010101011100001110010100110110111010111121121121111111211121121112122112111212211122121112212122112112111221111111111111111", "positions_angstrom": [[10.256, 1.204, 13.118], [5.221, 4.197, 12.703], [3.369, 8.107, 11.295], [3.596, 3.694, 6.486], [5.059, 10.08, 8.306], [6.824, 4.558, 12.304], [1.585, 9.854, 14.506], [2.816, 10.079, 15.553], [3.806, 2.556, 10.704], [1.93, 8.113, 12.02], [6.963, 6.134, 8.073], [6.933, 4.547, 8.364], [9.871, 9.386, 10.924], [4.485, 0.013, 5.096], [2.671, 3.92, 12.622], [4.47, 0.942, 7.61], [0.527, 4.735, 11.361], [0.477, 1.61, 7.753], [4.698, 9.013, 7.158], [1.615, 8.083, 6.945], [0.531, 4.997, 16.634], [10.387, 5.966, 9.171], [4.222, 6.594, 6.439], [9.221, 3.752, 9.635], [7.345, 3.726, 11.067], [10.227, 4.294, 7.095], [6.672, 10.283, 8.473], [4.573, 9.201, 11.257], [2.889, 4.503, 15.57], [5.058, 1.201, 6.093], [0.474, 4.128, 13.962], [3.952, 9.093, 5.694], [9.922, 10.301, 9.586], [4.401, 7.62, 5.158], [2.312, 8.982, 5.736], [0.42, 6.954, 6.873], [1.997, 9.367, 13.053], [8.428, 6.353, 7.371], [4.591, 3.394, 9.474], [5.656, 6.439, 7.181], [0.679, 8.428, 11.033], [4.059, 3.789, 8.034], [3.958, 3.881, 11.673], [4.433, 4.808, 10.389], [7.564, 3.397, 9.372], [4.502, 2.638, 5.642], [7.608, 0.792, 7.574], [0.862, 3.185, 7.57], [8.03, 2.126, 8.445], [7.208, 7.462, 10.944], [9.067, 1.74, 14.033], [0.114, 4.496, 9.83], [9.959, 5.845, 7.612], [2.048, 3.235, 6.47], [8.567, 8.374, 11.062], [10.395, 0.1, 8.007], [6.952, 7.005, 9.437], [1.39, 3.783, 8.997], [3.802, 5.15, 5.838], [4.468, 9.792, 9.746], [4.594, 10.357, 12.342], [8.996, 0.065, 7.145], [0.533, 2.252, 12.147], [2.086, 5.518, 16.525], [0.916, 9.347, 7.746], [1.045, 3.76, 12.526], [5.987, 2.615, 9.483], [5.982, 8.379, 11.439], [6.688, 1.162, 6.258], [1.785, 6.773, 12.882], [2.917, 7.122, 7.354], [7.177, 6.165, 12.002], [4.275, 2.908, 20.415], [1.502, 3.588, 20.252], [8.178, 7.382, 18.162], [6.753, 0.351, 24.904], [5.966, 3.678, 15.337], [0.458, 2.359, 17.534], [8.683, 6.128, 23.264], [0.095, 5.814, 19.901], [3.827, 0.316, 20.922], [9.947, 4.087, 22.523], [2.426, 7.033, 16.075], [7.841, 2.724, 18.597], [0.096, 0.779, 18.822], [2.46, 5.171, 18.14], [2.15, 6.925, 19.672], [7.184, 5.722, 17.736], [0.212, 2.468, 21.55], [5.281, 5.928, 23.774], [9.041, 7.496, 21.105], [5.612, 2.343, 21.918], [1.031, 0.79, 20.618], [3.594, 9.519, 23.732], [5.167, 7.301, 20.387], [10.318, 6.046, 21.958], [7.62, 7.706, 22.558], [3.745, 5.541, 20.256], [7.38, 4.096, 13.754], [7.257, 2.763, 16.538], [6.665, 4.929, 24.748], [3.218, 8.165, 18.619], [0.385, 7.628, 23.028], [5.513, 9.97, 23.714], [4.482, 4.373, 18.657], [6.082, 6.319, 21.903], [7.427, 2.794, 22.814], [5.278, 4.802, 16.807], [8.874, 4.428, 18.026], [3.456, 7.822, 21.311], [2.005, 2.591, 22.649], [4.699, 2.237, 14.998], [2.757, 0.662, 22.477], [6.079, 7.998, 23.884], [7.554, 5.53, 15.817], [9.772, 7.967, 19.133], [6.475, 4.162, 19.033], [6.398, 0.383, 22.097], [4.639, 4.214, 22.751], [9.634, 2.642, 19.772], [3.527, 6.659, 24.276], [2.947, 4.16, 21.645], [0.589, 8.92, 15.346], [7.129, 10.442, 19.944], [8.562, 9.385, 23.175], [9.906, 0.919, 22.619], [2.222, 0.27, 18.119], [8.918, 2.515, 24.854], [8.357, 0.79, 18.315], [1.854, 5.754, 22.242], [4.474, 1.405, 23.3], [0.362, 4.189, 18.594], [0.905, 8.273, 20.52], [8.195, 1.043, 23.735], [5.537, 6.518, 18.654], [10.25, 9.402, 21.923], [8.319, 4.17, 23.949], [6.859, 1.91, 20.227], [9.19, 9.863, 20.14], [6.606, 8.627, 20.836], [2.477, 7.786, 23.032], [1.472, 9.718, 22.78], [3.875, 0.931, 19.063], [1.872, 8.819, 17.167], [3.862, 6.512, 14.108], [10.473, 9.534, 17.867], [9.832, 10.385, 12.236], [2.574, 2.241, 15.883], [0.946, 0.849, 14.265], [10.332, 6.754, 14.067], [5.252, 10.334, 14.625], [7.181, 7.446, 14.454], [3.879, 2.586, 17.872], [5.547, 10.446, 18.726], [9.263, 3.771, 15.384], [8.583, 10.23, 15.918], [6.747, 0.994, 11.438], [0.855, 7.28, 18.069]]}, "structure_after_r2SCAN": {"cell_angstrom": [10.5, 10.5, 30.0], "elements": "Si O O Si Si Si Si O O Si Si O Si O O O O O O Si O O Si O O O O Si O Si O Si O O O O O O Si O O O Si O Si O Si Si O Si O Si Si O O Si O O O O O O O Si O Si O O O O O O O O O O Hf O O O O O O Hf Hf O Hf Hf Hf Hf O Hf O O Hf Hf Hf O O O O O O Hf Hf O O O O O O O Hf O O Hf O O O O O Hf O Hf O O O O O O O Hf O Hf O Hf Hf O O O Hf O Hf Hf Tl O O La O Tl Tl Tl O O La Tl Tl O", "tags": "11100111110010101000110110011010100010101011100001110010100110110111010111121121121111111211121121112122112111212211122121112212122112112111221111111111111111", "positions_angstrom": [[10.237, 1.314, 13.122], [5.195, 4.324, 12.695], [3.417, 8.158, 11.406], [3.596, 3.694, 6.486], [5.059, 10.08, 8.306], [6.809, 4.647, 12.295], [1.567, 10.01, 14.55], [2.744, 10.274, 15.646], [3.792, 2.623, 10.742], [1.975, 8.211, 12.12], [6.963, 6.134, 8.073], [6.933, 4.547, 8.364], [9.909, 9.45, 10.956], [4.485, 0.013, 5.096], [2.643, 4.03, 12.632], [4.47, 0.942, 7.61], [0.527, 4.829, 11.347], [0.477, 1.61, 7.753], [4.698, 9.013, 7.158], [1.615, 8.083, 6.945], [0.306, 5.297, 16.64], [10.374, 5.966, 9.168], [4.222, 6.594, 6.439], [9.22, 3.741, 9.671], [7.321, 3.795, 11.069], [10.227, 4.294, 7.095], [6.672, 10.283, 8.473], [4.609, 9.259, 11.265], [2.678, 4.748, 15.621], [5.058, 1.201, 6.093], [0.406, 4.235, 13.966], [3.952, 9.093, 5.694], [9.95, 10.325, 9.596], [4.401, 7.62, 5.158], [2.312, 8.982, 5.736], [0.42, 6.954, 6.873], [2.074, 9.471, 13.144], [8.428, 6.353, 7.371], [4.584, 3.425, 9.488], [5.656, 6.439, 7.181], [0.732, 8.525, 11.122], [4.059, 3.789, 8.034], [3.933, 3.971, 11.675], [4.416, 4.86, 10.367], [7.56, 3.402, 9.376], [4.502, 2.638, 5.642], [7.608, 0.792, 7.574], [0.862, 3.185, 7.57], [8.03, 2.126, 8.445], [7.247, 7.522, 10.922], [9.052, 1.831, 14.057], [0.111, 4.5, 9.83], [9.959, 5.845, 7.612], [2.048, 3.235, 6.47], [8.618, 8.416, 11.065], [10.395, 0.1, 8.007], [6.979, 7.021, 9.431], [1.39, 3.783, 8.997], [3.802, 5.15, 5.838], [4.442, 9.792, 9.737], [4.666, 10.434, 12.329], [8.996, 0.065, 7.145], [0.487, 2.369, 12.137], [1.877, 5.768, 16.572], [0.916, 9.347, 7.746], [1.01, 3.87, 12.538], [5.978, 2.633, 9.508], [6.036, 8.462, 11.393], [6.688, 1.162, 6.258], [1.774, 6.891, 13.013], [2.917, 7.122, 7.354], [7.192, 6.245, 11.999], [4.023, 3.162, 20.432], [1.254, 3.872, 20.277], [7.985, 7.601, 18.144], [6.492, 0.616, 24.916], [5.854, 3.913, 15.323], [0.23, 2.618, 17.521], [8.422, 6.393, 23.276], [-0.173, 6.07, 19.908], [3.599, 0.568, 20.958], [9.686, 4.352, 22.535], [2.313, 7.268, 16.173], [7.632, 2.948, 18.607], [-0.1, 1.036, 18.838], [2.219, 5.394, 18.18], [1.909, 7.154, 19.738], [6.993, 5.933, 17.712], [-0.041, 2.734, 21.574], [5.02, 6.193, 23.786], [8.788, 7.765, 21.119], [5.356, 2.606, 21.934], [0.829, 1.084, 20.636], [3.332, 9.784, 23.744], [4.9, 7.599, 20.354], [10.05, 6.31, 21.973], [7.359, 7.971, 22.57], [3.525, 5.792, 20.276], [7.349, 4.197, 13.756], [7.104, 2.986, 16.541], [6.404, 5.194, 24.76], [3.054, 8.38, 18.722], [0.124, 7.894, 23.04], [5.252, 10.235, 23.726], [4.288, 4.636, 18.667], [5.801, 6.613, 21.91], [7.166, 3.059, 22.826], [5.113, 5.017, 16.8], [8.658, 4.665, 18.037], [3.21, 8.062, 21.354], [1.744, 2.856, 22.661], [4.568, 2.484, 15.01], [2.496, 0.928, 22.489], [5.818, 8.263, 23.896], [7.377, 5.716, 15.787], [9.545, 8.226, 19.144], [6.265, 4.379, 19.022], [6.138, 0.648, 22.109], [4.378, 4.48, 22.763], [9.417, 2.879, 19.778], [3.266, 6.924, 24.288], [2.695, 4.431, 21.664], [0.516, 9.108, 15.362], [6.904, 10.702, 19.966], [8.301, 9.65, 23.187], [9.645, 1.184, 22.631], [2.022, 0.528, 18.164], [8.657, 2.78, 24.866], [8.13, 1.016, 18.331], [1.593, 6.019, 22.254], [4.212, 1.67, 23.312], [0.139, 4.453, 18.607], [0.658, 8.51, 20.554], [7.934, 1.309, 23.747], [5.349, 6.709, 18.683], [9.989, 9.652, 21.956], [8.058, 4.436, 23.961], [6.627, 2.165, 20.245], [8.98, 10.124, 20.156], [6.364, 8.89, 20.833], [2.216, 8.052, 23.044], [1.211, 9.983, 22.792], [3.663, 1.202, 19.105], [1.717, 9.05, 17.228], [3.798, 6.621, 14.258], [10.288, 9.788, 17.882], [9.839, 10.471, 12.255], [2.451, 2.464, 15.872], [0.958, 0.998, 14.237], [10.211, 6.971, 13.985], [5.15, 10.542, 14.669], [7.055, 7.624, 14.376], [3.682, 2.842, 17.892], [5.314, 10.7, 18.761], [9.163, 3.914, 15.395], [8.465, 10.38, 15.94], [6.809, 1.036, 11.468], [0.67, 7.545, 18.116]]}, "run_times": ["melt and quench of 2 cells with the learned potential PET-MAD, 64 runs (158 atoms): 2,806 to 4,915 s each on 4 vCPUs (AMD EPYC, Intel Xeon).", "r²SCAN relaxation, 125 runs (158 atoms): 82 to 870 s each on 16 vCPUs (AMD EPYC, Intel Xeon).", "HSE06 single point, 4 runs (158 atoms): 416 to 994 s each on 16 vCPUs (AMD EPYC, Intel Xeon)."]}